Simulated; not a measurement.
{"formula": "La3CoGa10", "space_group": "Pmmm", "property": "optical response and colour of a metal", "method": {"name": "r²SCAN", "program": "dft", "known_error": "In our tests on 21 metals, its reflectance near 633 nm missed the measured one by 4 percentage points in the median, but by 19 to 28 in copper, TiN and AuAl₂, and in an earlier test by 38 in VN."}, "notes": ["The spectrum is that of independent particles, without local fields or spin–orbit coupling. The free electrons' damping isn't calculated, but taken as 0.1 eV. The transitions between bands are smeared by 0.1 eV, and their lifetimes, which would smooth peaks and dips, are left out.", "A reflectance is a flat surface's at normal incidence, and the colour is that of its mirror reflection in daylight. They and ε are means over polarisations. The film is free-standing and has that mean ε, and the sunlight is AM1.5G. The sphere is far smaller than the wavelength, and a value for a range is a mean over photon energy.", "r²SCAN misplaces the f levels of La, so the transitions from or to them are unreliable.", "The lowest plasmon is taken as the first energy at which ε₁ rises through zero with an ε₂ under 2, or under 5 if that zero is sharp. The strongest peak of energy loss can lie far higher. Over 8 eV ε₁ often grazes zero, so the plasmon can be many eV wide, and another zero could have counted. Its energy hasn't been tested against measurement.", "The remaining notes are on the crystal's structure and ground state.", "r²SCAN puts the magnetic metals Cr, Fe and Co too low in energy beside many of their compounds, so one that has been made can seem unstable, most of all where that element is among its competing phases."], "structure": {"cell": {"a": 4.281, "b": 4.33, "c": 15.39}, "sites": [["La", "1a", 0, 0, 0], ["La", "2s", 0.5, 0, 0.2569], ["Co", "1d", 0.5, 0, 0.5], ["Ga", "2q", 0, 0, 0.418], ["Ga", "2r", 0, 0.5, 0.1589], ["Ga", "2r", 0, 0.5, 0.3177], ["Ga", "2t", 0.5, 0.5, 0.0811], ["Ga", "2t", 0.5, 0.5, 0.4181]], "relaxed_in": "r²SCAN", "starting_structure": "a guess, made by putting other elements into another crystal's structure, and relaxing or resizing it with learned potentials"}, "values": {"unscreened_plasma_energy_of_free_electrons_eV": 3.13, "least_unscreened_plasma_energy_over_polarisations_eV": 1.89, "polarisation_of_plasmon_and_onset": "along a", "lowest_plasmon_eV": 13.74, "interband_onset_eV": null, "reflectance_percent": {"450 nm": 53, "550 nm": 54, "633 nm": 53, "650 nm": 53}, "permittivity_at_633_nm": {"ε1": 4.2, "ε2": 23}, "interband_ε2": {"0.5 eV": 54, "0.75 eV": 36, "1 eV": 27, "1.25 eV": 26, "1.5 eV": 25, "2 eV": 23, "3 eV": 17, "5 eV": 9.3}, "colour_CIELAB": {"L*": 78, "a*": -1, "b*": 1, "C*": 2}, "sunlight_absorbed_by_an_opaque_piece_percent": 45, "daylight_through_a_10_nm_film_percent": 20, "width_of_hyperbolic_range_eV": 0.0, "absorption_of_a_small_sphere_in_water_um2_per_um3": {"400 to 700 nm": 13, "700 to 1350 nm": 4.8}, "mean_interband_ε2_from_800_to_2500_nm": 31}, "ground_state": {"method": "r²SCAN", "program": "dft", "energy_above_hull_meV_per_atom": 2, "magnetic_order": "none"}, "notes_on_the_results": {"notes": ["The free electrons' plasma energy is 3.13 eV (3.6 along a, 3.6 along b and 1.9 along c). The plasmon is given for light polarised along a, where the crystal conducts best. That polarisation's ε₁ first rises through zero at 0.88 eV, but with an ε₂ of 31 that is too damped to count as a plasmon. The lowest zero that is sharp, or has little loss, is the plasmon at 13.74 eV.", "For light polarised along a, the ε₂ of the transitions between bands is already over 1 at 0.3 eV, the lowest energy that is looked at, so no onset is given. A clear window, in which it stays under 1 just above the plasmon, is looked for only where the plasmon lies under 5 eV.", "At 633 nm, depending on the polarisation, it reflects 56% along a, 50% along b and 54% along c, a contrast of 7 points by the unrounded values.", "The absorption of a small sphere of it in water has no strong, clear peak between 0.5 and 5 eV, but rises to 57 μm² per μm³ by 5 eV. The sphere's plasmon needs ε₁ near −3.5 and a small ε₂.", "From 2.85 eV to 3.46 eV, ε₁ is negative for one polarisation and positive for another, and that is the widest of several such stretches. But to count as hyperbolic it has to be larger in size than ε₂ in both, and no such range is 0.05 eV wide. Within that stretch it comes nearest at 3.24 eV, where ε is −3.1 + 16i along a, −1.3 + 14i along b and 2.4 + 15i along c."]}, "run_times": {"this_property": ["r²SCAN single point with independent-particle optics (14 atoms, 196 k-points, 98-point k-mesh for the optics, 215 bands, k·p interpolation between the k-points): 3.8 min on 4 vCPUs (Intel Xeon)."]}}